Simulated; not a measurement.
{"formula": "MgPd2Sb", "space_group": "Fm-3m", "property": "dilute substitutional solute", "of": {"solute": "Pt"}, "method": {"name": "r²SCAN supercell, relaxed in a fixed cell and corrected for its strain", "program": "dft", "known_error": "In pure non-magnetic metals, plain r²SCAN missed 22 measured heats of solution by 0.13 eV on average and up to 0.5, 32 changes of volume by 0.6 Å³ and up to 3.8, with transition metals' the worst, and 18 bindings with a vacancy by 0.07 eV and up to 0.2, and all three heats at saturation were 0.3 to 0.7 eV too high; no compound was checked."}, "notes": ["One atom of Pt took the place of one of Pd or Sb or Mg in a supercell of 64 atoms that repeats every 11.2 Å, and the atoms were relaxed in the fixed cell. Each of three unlike sites was calculated.", "The values leave out spin–orbit coupling."], "values": {"replaces": "Pd", "heat_of_solution_from_its_element_eV": -0.35, "chemical_potential_of_the_replaced_atom_for_that_heat_from_its_element_eV": -0.49, "heat_of_solution_at_saturation_eV": 0.51, "change_of_volume_Å3_per_solute_atom": 0.7}, "structure": {"cell": {"a": 6.49}, "sites": [["Mg", "4a", 0, 0, 0], ["Pd", "8c", 0.25, 0.25, 0.25], ["Sb", "4b", 0.5, 0.5, 0.5]], "relaxed_in": "r²SCAN", "starting_structure": "a calculated one from the Materials Cloud three-dimensional crystals database, as copied in the data set Massive Atomic Diversity"}, "ground_state": {"method": "r²SCAN", "program": "dft", "energy_above_hull_meV_per_atom": 31, "magnetic_order": "none"}, "notes_on_the_results": {"notes": ["Its heat of solution on Pd is −0.35 eV, counted from fcc Pt (space group Fm-3m), so dissolving it gives off heat. By these energies the host lies above a mixture of other phases, and so can't grow in equilibrium. The conditions that those would set stand in for its growth, with a chemical potential, counted from the element at 0 K, of −0.49 eV for Pd. The heat would be 0.01 eV on Sb and 0.09 eV on Mg. At saturation the heat on Pd is 0.51 eV, with chemical potentials, counted from the elements at 0 K, of −0.86 eV for Pt and −0.49 eV for Pd, in equilibrium with solid PdSb from the Materials Project, solid Mg₂Pd₅Sb from Alexandria, solid MgPdSb from the Materials Project and solid PtSb₂ from the Materials Project. That heat depends on how stable solid Mg₂Pd₅Sb really is, for which only a predicted structure was used. The higher the heat at saturation, the less dissolves. The host lies 31 meV per atom above its competing phases of other formulas, and is taken as level with them for the chemical potentials, which is a convention: setting them by the host and some of those phases could move a heat by many times that much.", "With the Pt on Pd, relaxing moves the nearest atoms: 4 Mg by 0.03 Å inwards; 4 Sb by under 0.01 Å; 6 Pd by 0.05 Å outwards. The Pt stays on the site, and as nearest neighbours has 4 Mg at 2.78 Å, 4 Sb at 2.81 Å and 6 Pd at 3.30 Å. By the cell's stress and the host's bulk modulus, each atom of Pt would swell the crystal by 0.7 Å³, or 4% of a mean atom's volume. The Pt has next to no moment.", "On Sb the Pt would change the volume by −4.9 Å³, and has 6 Mg at 2.79 to 3.57 Å and 8 Pd at 2.94 to 2.97 Å. On Mg it would change the volume by −0.4 Å³, ends 0.54 Å off the site, and has 8 Pd at 2.77 to 3.02 Å and 3 Sb at 2.79 Å.", "No site between the atoms was calculated. Each cell was relaxed again after the Pt had been pushed 0.3 Å off its place, so that no symmetry could hold it. That lowered the cell's energy by 0.03 eV for the lone Pt on Sb and 0.14 eV for the lone Pt on Mg, and the results above are for those forms. A lower form may still have been missed. Zero-point motion and the entropy of vibrations are left out."]}, "run_times": {"this_property": ["Choice of a supercell: 3 s on 16 vCPUs (AMD EPYC).", "r²SCAN single point, 3 runs (4 atoms, 2,000 k-points): 9 to 13 s each on 4 vCPUs (Intel Xeon), summing to 33 s.", "r²SCAN single point, 10 runs (64 atoms): from 24 s to 12 min (both of those: 5×5×5 k-mesh) on 16 vCPUs, summing to 29 min.", "r²SCAN relaxation in a fixed cell, 11 runs (64 atoms, 3×3×3 k-mesh): from 14 s (4 steps) to 5.7 min (5 steps) on 16 vCPUs, summing to 21 min.", "Together these used 13 vCPU-hours.", "Its runs, timed or not, include those on the perfect crystal, but not any shared ones behind its elements' energies and its competing phases."]}}